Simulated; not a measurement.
{"defect": "O in place of C", "place": "6.2 Å into the 4H-SiC from interface 2, the C face, (000-1), of 4H-SiC under SiO₂", "stack": "SiO₂ on the polar faces of 4H-SiC", "series": ["O on the C site of 4H-SiC in a stack of SiO₂ on the polar faces of 4H-SiC, by its depth at interface 2, the C face, (000-1), of 4H-SiC under SiO₂"], "model": "The clean cell has 282 atoms and is 11.1 × 11.1 Å in the plane. It repeats 15 Å of 4H-SiC and 11 Å of amorphous SiO₂, with no vacuum. In the plane the 4H-SiC has r²SCAN's lattice constant (a = 3.078 Å). The film is one small, fully bonded network of about 2.2 g/cm³, which stands in for the glass. Interface 1 has 11 Si–O bonds to the film, with one C adatom on three Si. Interface 2 has eight C–Si and three C–O bonds to the film. The cell is one of 48 networks that were annealed by switching bonds under a model of springs, with eight H atoms on chosen sorts of site. The learned potential PET-MAD relaxed the lowest, and r²SCAN chose among eight for a low energy, a clean gap, a small field in the channel and a usual density. The cell was aged until 47 anneals and pushes with PET-MAD proposed nothing that r²SCAN put 0.01 eV lower. r²SCAN then relaxed its atoms and its period. A real interface has many local structures, and this is only one.", "method": "Plane-wave PAW DFT in our DFT code, with waves that fade out about a cutoff of 510 eV and end at 561, the one k-point (¼, ¼, ¼) and 0.01 eV of Gaussian smearing. The meta-GGA r²SCAN and the screened hybrid HSE06 each relaxed all the atoms, at a fixed lattice. The learned potential PET-MAD, which knows no charge, relaxed 50 starts near this site and proposed 12 forms. Rough neutral single points, and then the relaxed states' orbitals, suggested which charges could be stable with the Fermi level between about -0.3 and 3.4 eV on HSE06's scale below. No charge past ±4 was tried, nor past ±2 in a cell that differs from the clean one only by an O atom or an added H. r²SCAN relaxed the likeliest forms, and some that were built by rule, with the charge +2, +1 or 0. In each charge that it held, it also relaxed any new form among the lowest two that another learned potential found from those forms and 32 or more distortions. That search had two rounds, whose starts and forms are counted together, repeats included. The second had more and other distortions, and handed up to twice as many forms to r²SCAN. HSE06 relaxed the lowest of them and further starts, with the charge +2, +1 or 0. Each charge's lowest state was then solved again, in every functional, with a free spin and a search for lower electronic states. A charge counts only if it stays at the defect. Its periodic images are removed by this study's own solution of Komsa and Pasquarello's model, with a Gaussian charge and a fitted dipole between layers of calculated permittivity, lined up at the far atoms. As a check, HSE06 relaxed each state again in a cell of twice the area, without that search. A layer's band edges are calculated apart, in the same functional on a k-mesh, and lined up by the potential at its inner atoms. They are the bulk material's, and lack a thin layer's confinement, though a monolayer's are those of the lone sheet. A crystal's have r²SCAN's shift from spin–orbit coupling, which nothing else has, and a glass's lie in the tails of its bands. No energy has vibrations or temperature.", "known_errors": "Against 10 measured levels of dangling bonds at Si and SiC under SiO₂, HSE06 was 0.58 eV off on average (28% of the gap). That failed our check, as it did no better between like cases than predicting no change. On Si its +1/0 levels were on average 0.31 eV too low (28%), and its 0/−1 levels 0.13 eV too high (12%). On SiC those of a C adatom over a second-layer C, which may not be the measured centre, were 2.01 eV too high (62%). On the hollow site, which was tried afterwards, its +1/0 level was 0.43 eV too low (13%), and its 0/−1 level 0.92 eV too high (28%). Against 46 measured levels of main-group defects in bulk crystals, placed in the middle of such stacks' channels, HSE06 gave a value for 43, and was 0.13 eV off on average (7% of the gap). That missed our marks, but beat predicting no change between like cases. Against 24 measured levels of transition metals placed likewise, HSE06 was 0.18 eV off on average (13% of the gap). That passed our check. Against 9 measured levels in insulators, which are less surely assigned, HSE06 gave a value for 7, and was 0.54 eV off on average (8% of the insulator's calculated gap), mostly too low. That missed our marks, but beat predicting no change between like cases. Against 36 measured valence offsets at insulators, HSE06 was 0.73 eV off on average (36% of their size), mostly too low. That missed our marks, but beat predicting no change between like cases. HSE06's isotropic hyperfine couplings were a median of 22% from 9 measured ones. That missed our marks, but beat predicting no change between like cases. This stack's HSE06 barrier for holes from 4H-SiC into amorphous SiO₂, at its (0001) face, is 0.64 eV (23%) under the median of 4 laboratories' measurements, which span 1.1 eV. This stack's HSE06 barrier for electrons from the valence edge of 4H-SiC into amorphous SiO₂, at its (0001) face, is 0.72 eV (12%) under one laboratory's measurement. A 4×4 k-mesh moved r²SCAN's formation energies of seven defects by up to 0.03 eV (about 1%) in a stack on Si that is 12 Å wide, and a Si vacancy's by 0.18 eV (about 5%) in one of 11 Å. The search for forms had one round unless the method says two, and it can miss a lower one, above all in a glass. After one round, a harder search put some charge over 0.1 eV lower in r²SCAN in 18 of 70 random defects, by 0.55 eV on average (19% of those formation energies) and up to 1.3. After two, a third round did so in 8 of 50 others, by 0.47 eV on average (23% of those formation energies) and up to 1.0. A state with fewer than two unpaired electrons had our DFT code's light search for lower electronic states, and its standard one lowered none of 180 such states. In 139 defects, VASP's r²SCAN levels on the same structures differed by 0.02 eV on average (0.8% of the first layer's HSE06 gap).", "conventions": "Edges, levels and orbitals count from each functional's own valence edge of 4H-SiC, where that layer comes nearest to the defect. A formation energy has the Fermi level there, and exchanges atoms with O₂ molecules and graphite. A solid element has its r²SCAN structure, a dense k-mesh, and no spin unless it's Cr, Mn, Fe, Co or Ni. Atoms keep their numbers in the clean stack. The near atoms' places count from the defect's centre, with z across the layers. Each is at its periodic image nearest that, so a bond may cross the cell's edge. An IAO charge is an atom's charge in our DFT code's intrinsic atomic orbitals. A distortion includes any shift of whole layers against each other, which so small a cell can exaggerate.", "the_site_in_the_clean_stack_in_HSE06": {"atoms": [{"atom": "C69", "bonds_angstrom": ["Si 1.880", "Si 1.881", "Si 1.883", "Si 1.892"], "bond_angles_degrees": [109.0, 109.2, 109.5, 109.5, 109.8, 109.9], "iao_charge": -1.06}]}, "band_edges_eV": {"HSE06": {"4H-SiC": {"valence": 0.0, "conduction": 3.13}, "amorphous SiO₂": {"valence": -2.45, "conduction": 5.02}}, "HISS": {"4H-SiC": {"valence": 0.0, "conduction": 3.67}, "amorphous SiO₂": {"valence": -2.76, "conduction": 5.78}}, "TASK": {"4H-SiC": {"valence": 0.0, "conduction": 2.96}, "amorphous SiO₂": {"valence": -2.22, "conduction": 6.28}}, "r²SCAN": {"4H-SiC": {"valence": 0.0, "conduction": 2.6}, "amorphous SiO₂": {"valence": -2.01, "conduction": 4.36}}, "G₀W₀ from HSE06, in the bulk crystal, on HSE06's scale, with no like correction to the defect's levels": {"known_error": "G₀W₀'s edges aren't shown to be better than the hybrids'. It has no vertex terms or vibrations, its gap of Si is 1.41 eV, or 26% over the 1.12 measured at room temperature, and a start from r²SCAN made seven crystals' gaps 6 to 15% narrower.", "4H-SiC": {"valence": -0.68, "conduction": 3.01}}}, "lowest held charges as the Fermi level rises through the gap of 4H-SiC": {"HSE06": ["+2", "+1", "0"], "HISS": ["+2", "+1", "0"], "TASK": ["+2", "+1", "0"], "r²SCAN": ["+2", "+1", "0"]}, "charge_transition_levels": [{"charges": "+2/+1", "eV": {"HSE06": 2.08, "HISS": 2.39, "TASK": 1.99, "r²SCAN": 1.68}, "against 4H-SiC": {"in the gap": ["HSE06", "HISS", "TASK", "r²SCAN"]}, "in_HSE06": {"both_charges_can_be_the_lowest": true, "mass_weighted_distortion_angstrom_root_u": 2.5, "note": "The two charges differ in their bonds, so the distortion and any relaxation energy include that rebonding, which may have a barrier.", "from the edges of 4H-SiC, eV": {"over_valence": 2.08, "under_conduction": 1.05}, "from the edges of amorphous SiO₂, eV": {"over_valence": 4.53, "under_conduction": 2.94}, "at the fixed atoms of charge +2": {"vertical_level_eV": 2.57, "relaxation_energy_eV": 0.48}, "at the fixed atoms of charge +1": {"vertical_level_eV": 1.36, "relaxation_energy_eV": 0.72}, "eV in a cell of twice the area": 2.02}}, {"charges": "+1/0", "eV": {"HSE06": 2.38, "HISS": 2.78, "TASK": 2.25, "r²SCAN": 2.05}, "against 4H-SiC": {"in the gap": ["HSE06", "HISS", "TASK", "r²SCAN"]}, "in_HSE06": {"both_charges_can_be_the_lowest": true, "mass_weighted_distortion_angstrom_root_u": 5.9, "note": "The two charges differ in their bonds, so the distortion and any relaxation energy include that rebonding, which may have a barrier.", "from the edges of 4H-SiC, eV": {"over_valence": 2.38, "under_conduction": 0.75}, "from the edges of amorphous SiO₂, eV": {"over_valence": 4.83, "under_conduction": 2.64}, "at the fixed atoms of charge +1": {"vertical_level_eV": 2.94, "relaxation_energy_eV": 0.56}, "at the fixed atoms of charge 0": {"vertical_level_eV": 0.65, "relaxation_energy_eV": 1.73}, "eV in a cell of twice the area": 2.42}}], "U = E(q+1) + E(q−1) − 2E(q), in eV, by q": {"+1": {"HSE06": 0.3, "HISS": 0.39, "TASK": 0.26, "r²SCAN": 0.37}}, "charge_states": [{"charge": "+2", "formation_energy_eV": {"HSE06": -4.09, "HISS": -4.77, "r²SCAN": -3.45}, "in_HSE06": {"net_spin_moment_mu_B": 0, "atoms": [{"atom": "O283", "bonds_angstrom": {"Si86": 1.981, "Si81": 1.998, "Si54": 2.011, "Si87": 2.015}, "bond_angles_degrees": [109.2, 109.3, 109.4, 109.6, 109.6, 109.7], "iao_charge": -0.74}], "new_bonds_angstrom": {"Si54–O283": 2.01, "Si81–O283": 2.0, "Si86–O283": 1.98, "Si87–O283": 2.02}, "largest_move_of_a_host_atom_angstrom": {"within 5 Å": 0.12, "beyond": 0.04}, "localised_orbitals": [{"eV": 2.4, "spin": "both", "filling": 0.0, "share_on_the_near_atoms": 0.58, "largest_shares": {"O283": 0.09, "Si87": 0.08, "Si86": 0.08, "Si81": 0.08}}], "included_correction_for_periodic_images_eV": 0.34, "near_atoms_angstrom": {"O283": [0.47, -0.46, -0.42], "Si87": [0.93, 1.38, 0.25], "Si81": [-1.34, -1.0, 0.25], "Si54": [0.47, -0.45, -2.43], "Si86": [1.82, -1.76, 0.23], "C67": [-2.5, 0.27, -0.41], "C62": [-0.38, 2.48, -0.42], "C102": [0.89, 1.25, 2.09], "C96": [-1.21, -0.96, 2.08], "Si76": [-2.09, 2.01, 0.24], "Si116": [-0.82, 0.77, 2.75], "C64": [2.6, 1.73, -0.43], "C66": [-1.63, -2.68, -0.44], "C101": [1.73, -1.68, 2.07], "C42": [0.89, 1.27, -2.91], "C36": [-1.23, -0.95, -2.92], "Si52": [-2.53, 0.28, -2.31]}}, "change of HSE06's formation energy in a cell of twice the area, eV": 0.03}, {"charge": "+1", "formation_energy_eV": {"HSE06": -2.01, "HISS": -2.38, "r²SCAN": -1.77}, "in_HSE06": {"net_spin_moment_mu_B": 1, "atoms": [{"atom": "O283", "bonds_angstrom": {"Si54": 1.815, "Si86": 1.839, "Si81": 1.85}, "bond_angles_degrees": [116.8, 118.5, 118.8], "iao_charge": -0.79}, {"atom": "Si87", "bonds_angstrom": {"C102": 1.849, "C64": 1.86, "C62": 1.86}, "bond_angles_degrees": [114.5, 115.9, 116.0], "iao_charge": 0.77, "iao_charge_in_the_clean_stack": 1.07}], "new_bonds_angstrom": {"Si54–O283": 1.82, "Si81–O283": 1.85, "Si86–O283": 1.84}, "largest_move_of_a_host_atom_angstrom": {"within 5 Å": 0.27, "beyond": 0.06}, "hirshfeld_spins": {"Si87": 0.38, "O283": 0.09}, "hyperfine_couplings_MHz": [{"atom": "Si87", "isotope": "Si-29", "isotropic": -326.4, "principal_values": [-459.3, -260.5, -259.6]}, {"atom": "O283", "isotope": "O-17", "isotropic": -179.1, "principal_values": [-200.8, -168.3, -168.1]}, {"atom": "Si110", "isotope": "Si-29", "isotropic": -37.6, "principal_values": [-42.3, -35.8, -34.6]}, {"atom": "C102", "isotope": "C-13", "isotropic": 7.5, "principal_values": [4.0, 4.2, 14.3]}], "localised_orbitals": [{"eV": 1.52, "spin": "up", "filling": 1.0, "share_on_the_near_atoms": 0.55, "largest_shares": {"Si87": 0.35, "O283": 0.11, "C102": 0.06, "C62": 0.05}}, {"eV": 2.87, "spin": "down", "filling": 0.0, "share_on_the_near_atoms": 0.48, "largest_shares": {"Si87": 0.2, "O283": 0.08, "Si81": 0.05, "Si86": 0.04}}], "included_correction_for_periodic_images_eV": 0.08, "near_atoms_angstrom": {"O283": [0.37, -0.86, -0.6], "Si81": [-1.29, -1.02, 0.2], "Si87": [0.96, 1.5, 0.33], "Si54": [0.45, -0.53, -2.39], "Si86": [1.77, -1.77, 0.18], "C67": [-2.48, 0.26, -0.42], "C96": [-1.2, -0.95, 2.06], "C62": [-0.39, 2.54, -0.41], "C102": [0.91, 1.31, 2.17], "Si76": [-2.08, 2.0, 0.24], "Si116": [-0.8, 0.79, 2.74], "C101": [1.73, -1.66, 2.05], "C64": [2.64, 1.77, -0.42], "C66": [-1.67, -2.71, -0.44], "C42": [0.88, 1.23, -2.87], "C36": [-1.25, -0.98, -2.94], "Si52": [-2.53, 0.26, -2.31]}}, "change of HSE06's formation energy in a cell of twice the area, eV": -0.02, "higher_forms_without_the_electronic_search": {"r²SCAN": [{"eV_higher": 0.04, "net_spin_moment_mu_B": 1, "new_bonds_angstrom": {"Si54–O283": 1.82, "Si86–O283": 1.85, "Si87–O283": 1.86}}]}}, {"charge": "0", "formation_energy_eV": {"HSE06": 0.37, "HISS": 0.4, "r²SCAN": 0.28}, "in_HSE06": {"net_spin_moment_mu_B": 0, "atoms": [{"atom": "O283", "bonds_angstrom": {"Si87": 1.662, "Si81": 1.663}, "bond_angles_degrees": [143.9], "iao_charge": -0.89}], "new_bonds_angstrom": {"Si81–O283": 1.66, "Si87–O283": 1.66}, "largest_move_of_a_host_atom_angstrom": {"within 5 Å": 0.28, "beyond": 0.12}, "localised_orbitals": [{"eV": 0.81, "spin": "both", "filling": 1.0, "share_on_the_near_atoms": 0.61, "largest_shares": {"Si54": 0.21, "Si86": 0.19, "O283": 0.12, "C41": 0.08}}], "included_correction_for_periodic_images_eV": 0.0, "near_atoms_angstrom": {"O283": [0.0, 0.0, 0.0], "Si87": [0.8, 1.42, 0.32], "Si81": [-1.38, -0.87, 0.32], "Si54": [0.65, -0.63, -2.24], "Si86": [1.74, -1.69, -0.06], "C67": [-2.61, 0.32, -0.38], "C62": [-0.43, 2.59, -0.4], "C96": [-1.3, -0.93, 2.17], "C102": [0.87, 1.33, 2.17], "Si76": [-2.12, 2.04, 0.24], "Si116": [-0.84, 0.8, 2.77], "C101": [1.69, -1.63, 1.95], "C64": [2.53, 1.71, -0.39], "C66": [-1.61, -2.61, -0.4], "C42": [0.92, 1.19, -2.86], "C36": [-1.15, -0.98, -2.87], "Si52": [-2.48, 0.24, -2.27]}}, "change of HSE06's formation energy in a cell of twice the area, eV": 0.01, "higher_forms_without_the_electronic_search": {"HSE06": [{"eV_higher": 0.05, "net_spin_moment_mu_B": 0, "new_bonds_angstrom": {"Si54–O283": 1.71, "Si81–O283": 2.04, "Si86–O283": 1.72}}], "r²SCAN": [{"eV_higher": 0.03, "net_spin_moment_mu_B": 0, "new_bonds_angstrom": {"Si54–O283": 1.71, "Si81–O283": 2.06, "Si86–O283": 1.73}}, {"eV_higher": 0.1, "net_spin_moment_mu_B": 0, "new_bonds_angstrom": {"Si54–O283": 1.71, "Si81–O283": 2.0, "Si87–O283": 1.75}}, {"eV_higher": 0.25, "net_spin_moment_mu_B": 0, "new_bonds_angstrom": {"Si54–O283": 1.83, "Si81–O283": 1.86, "Si86–O283": 1.85}}, {"eV_higher": 0.29, "net_spin_moment_mu_B": 0, "new_bonds_angstrom": {"Si81–O283": 1.85, "Si86–O283": 1.85, "Si87–O283": 1.85}}]}}], "to_add_to_HSE06's_formation_energies_eV": {"with C from 4H-SiC that is in equilibrium with the element Si": -0.55, "with O from amorphous SiO₂ that is in equilibrium with the element Si": 4.29}, "agreement_of_the_functionals": {"formation_energies_of_one_sign": "3 of 3"}, "run_times": ["r²SCAN relaxation in our DFT code, 9 runs (282 atoms): 48 to 366 s each on 16 vCPUs (AMD EPYC, Intel Xeon, Intel Xeon 6975P-C).", "search of the defect's forms with the learned potential PET-MAD, 2 runs (282 atoms): 385 to 531 s each on 16 vCPUs (AMD EPYC).", "r²SCAN single point with a search for lower states in our DFT code (282 atoms): 100 s on 16 vCPUs (AMD EPYC).", "r²SCAN rough single points on the proposed forms in our DFT code, 2 runs (282 atoms): 46 to 65 s each on 16 vCPUs (AMD EPYC, Intel Xeon).", "r²SCAN relaxation in our DFT code, 11 runs (282 atoms): 10 to 17 s each on one H100.", "relaxations with a learned potential, and not DFT, 6 runs (282 atoms): 4 to 8 s each on one shared H100.", "r²SCAN single point with a search for lower states in our DFT code, 3 runs (282 atoms): 11 to 13 s each on one H100.", "HSE06 relaxation in our DFT code (282 atoms): 221 s on 16 vCPUs (AMD EPYC).", "HSE06 single point with a search for lower states in our DFT code (282 atoms): 29 s on one H200.", "HSE06 relaxation in our DFT code, 7 runs (282 to 564 atoms): 13 to 60 s each on one H100.", "HSE06 single point with a search for lower states in our DFT code, 7 runs (282 atoms): 30 to 33 s each on one H100.", "HISS single point with a search for lower states in our DFT code, 3 runs (282 atoms): 45 to 46 s each on one H100.", "HISS single point with a search for lower states in our DFT code (282 atoms): 53 s on one H200.", "TASK single point with a search for lower states in our DFT code, 3 runs (282 atoms): 11 to 13 s each on one H100.", "TASK single point with a search for lower states in our DFT code (282 atoms): 84 s on 16 vCPUs (AMD EPYC).", "HSE06 relaxation in our DFT code (564 atoms): 32 s on one H200."]}